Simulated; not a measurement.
{"formula": "Pd2NbAl", "space_group": "P4/mmm", "property": "phonon spectrum", "method": {"name": "harmonic phonons by finite displacements in r²SCAN", "program": "The DFT code for the forces and phonopy 4.13 for the interpolation, with our own scripts for the force constants and sums", "known_error": "In our tests on crystals that r²SCAN makes metals without moments, the entropy at 298 K was typically 2% from the measured one and at worst 13% too low (13 crystals), the highest optical frequency at Γ, without any longitudinal shift, typically 4% and at worst 14% (14), and the zone's boundary wasn't tested."}, "notes": ["The force constants are from frozen waves at 12 distinct wavevectors, on a superlattice that is at least 11 Å across.", "The electrons are smeared by 0.15 eV, which weakens any anomaly that comes from the Fermi surface.", "The sums over the modes are given whether or not the crystal survives to each temperature, and leave out anharmonicity, thermal expansion and the electrons' part.", "The k-points can move a metal's low modes far: in our tests a denser mesh raised one by half in one metal, and made a large imaginary one real in another.", "An instability that the Fermi surface causes between the calculated wavevectors could be missed, as could a weak one to a uniform strain.", "The Debye temperature is that of a Debye spectrum with the same mean frequency, and can lie far from the usual one, which rests on the sound waves.", "The dispersion's lines are in the reciprocal axes of the conventional cell, and run from Γ up to the wave that doubles the primitive cell. A point with * is interpolated, which is least sure for the lowest branches, and can make a real mode imaginary."], "values": {"has_imaginary_modes": false, "highest_frequency_cm-1": 375, "optical_frequencies_at_gamma_cm-1": [115, 115, 137, 137, 145, 198, 264, 264, 310], "frequencies_at_zone_boundary_cm-1": {"Z": [75, 75, 75, 75, 104, 108, 144, 144, 193, 265, 265, 312], "X": [106, 112, 113, 116, 119, 128, 190, 198, 201, 251, 290, 375], "A": [112, 125, 168, 168, 173, 173, 186, 200, 200, 261, 345, 345], "M": [112, 124, 150, 165, 165, 180, 180, 192, 192, 263, 345, 345], "R": [113, 114, 117, 117, 121, 144, 150, 194, 206, 251, 291, 373]}, "dispersion_cm-1": {"(ζ, 0, 0)": {"ζ = 0": [0, 0, 0, 115, 115, 137, 137, 145, 198, 264, 264, 310], "ζ = 1/8*": [38, 52, 76, 112, 116, 117, 135, 162, 198, 262, 283, 305], "ζ = 1/4": [71, 93, 97, 117, 122, 128, 142, 173, 195, 258, 295, 324], "ζ = 3/8*": [97, 103, 118, 119, 121, 121, 182, 191, 192, 253, 290, 361], "ζ = 1/2": [106, 112, 113, 116, 119, 128, 190, 198, 201, 251, 290, 375]}, "(ζ, ζ, 0)": {"ζ = 0": [0, 0, 0, 115, 115, 137, 137, 145, 198, 264, 264, 310], "ζ = 1/8*": [60, 71, 91, 105, 115, 122, 138, 164, 197, 276, 284, 301], "ζ = 1/4": [95, 114, 116, 125, 141, 151, 152, 167, 189, 284, 305, 320], "ζ = 3/8*": [108, 126, 153, 157, 163, 166, 170, 178, 182, 270, 334, 341], "ζ = 1/2": [112, 124, 150, 165, 165, 180, 180, 192, 192, 263, 345, 345]}, "(0, 0, ζ)": {"ζ = 0": [0, 0, 0, 115, 115, 137, 137, 145, 198, 264, 264, 310], "ζ = 1/8*": [20, 20, 30, 112, 112, 139, 139, 143, 197, 264, 264, 311], "ζ = 1/4*": [40, 40, 58, 102, 102, 136, 142, 142, 195, 265, 265, 311], "ζ = 3/8*": [58, 58, 84, 90, 90, 124, 144, 144, 194, 265, 265, 312], "ζ = 1/2": [75, 75, 75, 75, 104, 108, 144, 144, 193, 265, 265, 312]}}, "density_of_states": {"bin_width_cm-1": 20, "percent_of_modes": [0, 0, 1, 2, 6, 15, 17, 11, 10, 12, 0, 0, 1, 6, 7, 3, 2, 3, 2]}, "mean_frequency_cm-1": 179, "mean_frequency_by_element_cm-1": {"Pd": 137, "Nb": 155, "Al": 289}, "debye_temperature_of_the_mean_frequency_K": 344, "widest_gap_cm-1": 45, "branch_groups": [{"branches": 9, "range_cm-1": [0, 206], "kinetic_energy_percent": {"Pd": 64, "Nb": 33}}, {"branches": 3, "range_cm-1": [251, 375], "kinetic_energy_percent": {"Al": 92}}], "zero_point_energy_meV_per_atom": 33.4, "vibrational_free_energy_meV_per_atom": {"50 K": 33, "100 K": 30, "200 K": 13, "298 K": -15, "600 K": -144, "1000 K": -374}, "vibrational_entropy_J_per_K_mol_atoms": {"50 K": 2.5, "100 K": 9.9, "200 K": 22.8, "298 K": 31.8, "600 K": 48.5, "1000 K": 61.1}, "isochoric_heat_capacity_J_per_K_mol_atoms": {"50 K": 6.4, "100 K": 15.1, "200 K": 21.4, "298 K": 23.2, "600 K": 24.5, "1000 K": 24.8}, "isochoric_specific_heat_at_298_K_J_per_g_K": 0.279, "mean_on_site_force_constant_N_per_m": {"Pd": 130, "Nb": 140, "Al": 138}, "rms_displacement_along_one_axis_at_298_K_Å": {"Pd": 0.071, "Nb": 0.068, "Al": 0.073}, "rms_displacement_along_one_axis_at_0_K_Å": {"Pd": 0.036, "Nb": 0.036, "Al": 0.049}, "rms_displacement_by_axis_at_298_K_Å": {"Pd": {"c": 0.077, "perpendicular to c": 0.068}, "Nb": {"c": 0.062, "perpendicular to c": 0.071}, "Al": {"c": 0.079, "perpendicular to c": 0.07}}}, "structure": {"cell": {"a": 2.867, "c": 7.341}, "sites": [["Pd", "2g", 0, 0, 0.2815], ["Nb", "1c", 0.5, 0.5, 0], ["Al", "1d", 0.5, 0.5, 0.5]], "relaxed_in": "r²SCAN", "starting_structure": "a calculated one from the Alexandria database"}, "ground_state": {"method": "r²SCAN", "program": "dft", "energy_above_hull_meV_per_atom": 13, "magnetic_order": "none"}, "notes_on_the_results": {"notes": ["The zone's boundary is listed only where a wave doubles the cell. The softest mode there has 88% of its kinetic energy on Pd and 12% on Al, and moves the atoms mostly perpendicular to c."]}, "run_times": {"this_property": ["r²SCAN single point (4 atoms, 2,304 k-points): 8 s on 4 vCPUs (AMD EPYC).", "r²SCAN single point, 30 runs: from 12 s (4 atoms, 2,304 k-points) to 1.9 min (16 atoms, 576 k-points) on 16 vCPUs, summing to 19 min.", "phonopy, phonon spectrum and thermal properties from given force constants (4 atoms): 1 s on 4 vCPUs (AMD EPYC).", "phonopy, phonon density of states from given force constants (4 atoms): 2 s on 4 vCPUs (AMD EPYC).", "phonopy, phonon dispersion from given force constants (4 atoms): 1 s on 4 vCPUs (AMD EPYC).", "Together these used 5.0 vCPU-hours."]}}